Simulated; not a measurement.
{"material": "amorphous SiO₂/largely crystalline HfO₂ with an oxide layer of 75% Ba and 25% Cs", "family": "dipole layers between amorphous silica and largely crystalline hafnia", "design": {"dopant": "Ba", "codopant": "Cs", "share": 25}, "added_cations_1e14_per_cm2": {"Ba": 5.44, "Cs": 1.81}, "method": "Learned potentials made this structure. NEP89 quenched the two films, and PET-MAD relaxed them, and then, with every mass set to 25 u, melted the middle of the stack at 5000 K, held it at 3200 K for 4.5 ps, cooled it to 1400 K in 9 ps and then to 100 K, and relaxed it. r²SCAN at 500 eV (PAW, Γ point, dipole correction) then relaxed it for up to 12 steps, towards 0.12 eV/Å. Atoms tagged 0 stayed where the potentials put them, and those tagged 2 moved as one body. The undoped stacks' and crystalline oxides' values were calculated beforehand in the DFT code, with the same PAW files. A threshold shift is the vacuum step of a blank, which is the same stack with a layer of HfO₂, less this stack's.", "check_against_measurements": "This method missed its check: for six elements, differences between mean shifts were 0.32 V off, where 0.25 was allowed and predicting no change gives 0.44. That supports a large change's direction, and not its size. The other quantities are unchecked. No measured shift was compared for Ba. No measured shift was compared for Cs.", "limits": "There is no silicon channel, gate metal or fixed charge, and the layer was put at the interface by hand. The potentials have no explicit long-range electrostatics. PET-MAD's energies favour large dipoles more than r²SCAN's do, so it probably exaggerates differences between layers. The slab's free faces can set its gap. The melt's height is fixed by an assumed volume for each oxide, which the added thickness mostly repeats.", "note": "This is one small glass. Its step scatters from glass to glass by 0.6 to 1.2 V, depending on the layer, so only the mean of many is a prediction. A state's shares are as the DFT code divides it among the atoms, and another division would give other shares.", "zero_of_the_shifts": "The blank only adds HfO₂ to HfO₂, which should shift nothing, yet its vacuum step lies 0.26 ± 0.05 V from that of the stack with no layer, for an unknown cause. So the zero of these shifts is unsure by about that much, and those from the blank were mostly more negative than the measured ones.", "threshold_shift_of_all_cells_V": {"mean": -1.542, "standard_error": 0.089, "cells": 127, "mean_from_the_stack_with_no_layer": -1.273}, "r2SCAN": {"vacuum_step_hafnia_less_silica_eV": 1.726, "slab_gap_eV": 2.423, "highest_filled_state_shares": {"O": 0.95, "Si": 0.0, "Hf": 0.05, "Cs": 0.0, "Ba": 0.0}, "lowest_empty_state_shares": {"O": 0.68, "Si": 0.31, "Hf": 0.0, "Cs": 0.01, "Ba": 0.0}, "threshold_shift_V": -3.349, "largest_force_left_eV_per_angstrom": 0.105, "dopants": {"Ba": {"effective_coordination_number": 5.25, "oxygen_bond_angstrom": 2.676, "share_of_its_oxygens_on_Si": 0.29, "share_of_its_oxygens_on_Hf": 0.71}, "Cs": {"effective_coordination_number": 6.0, "oxygen_bond_angstrom": 3.105, "share_of_its_oxygens_on_Si": 0.71, "share_of_its_oxygens_on_Hf": 0.29}}, "Si_O_Si_bridges": 45, "oxygens_on_one_Si": 5, "O_O_bonds": 0}, "structure_from_the_learned_potentials": {"cell_angstrom": [10.5, 10.5, 30.0], "elements": "O Si O Si O O O Si Si Si Si O O O O O O O Si O O O O O O O O Si Si O O O Si Si Si Si O O O O O Si O Si Si O O Si O O O Si Si Si O O Si O O O O O O O O O O Si Si O O Si O O O O Hf O Hf O Hf O O O O O O O Hf O O O O Hf O Hf Hf Hf Hf Hf O O O O O O O O Hf Hf O O O O O O O O Hf Hf O O Hf O Hf O O Hf O Hf O Hf O O Hf O Hf O Hf Hf O Hf O O O O Cs Ba Ba Ba O O Ba O Ba Ba O Cs O", "tags": "111000110111011110001100110111010010110011110001111000000001000001000001122112111111121221121221221122221211112111222112122222222112112122121122111111111111111", "positions_angstrom": [[8.368, 5.594, 12.16], [3.486, 2.174, 12.2], [4.929, 1.938, 12.882], [8.991, 2.382, 6.445], [5.299, 9.043, 7.344], [9.316, 6.219, 5.359], [2.398, 1.138, 12.853], [8.996, 1.445, 13.741], [4.609, 7.704, 7.927], [2.124, 4.755, 11.437], [6.324, 2.821, 13.28], [1.549, 0.468, 10.543], [9.418, 9.768, 7.706], [10.311, 1.504, 12.642], [7.164, 5.253, 9.864], [2.986, 6.18, 11.444], [4.38, 5.15, 9.586], [3.86, 3.095, 8.232], [1.38, 1.75, 6.804], [6.755, 5.609, 5.351], [2.914, 3.708, 12.41], [4.496, 7.702, 9.578], [10.026, 8.776, 5.358], [5.055, 3.831, 6.092], [6.196, 3.165, 14.802], [6.256, 4.016, 12.144], [8.08, 2.36, 7.799], [4.391, 6.414, 10.591], [9.878, 5.772, 11.503], [0.038, 7.141, 11.999], [10.437, 7.407, 7.556], [8.644, 1.042, 10.208], [5.292, 5.45, 6.025], [2.692, 6.386, 6.376], [2.697, 1.032, 9.546], [8.342, 5.941, 8.985], [5.69, 6.448, 11.584], [9.687, 5.658, 9.887], [0.071, 2.704, 6.717], [8.96, 0.892, 5.74], [2.005, 4.237, 9.902], [1.019, 0.582, 12.095], [0.586, 4.758, 11.991], [10.042, 8.638, 11.514], [9.948, 10.167, 6.208], [8.339, 5.241, 7.544], [8.464, 3.611, 5.526], [7.932, 1.174, 8.882], [8.521, 8.752, 11.825], [0.622, 9.54, 12.369], [9.764, 5.45, 15.601], [4.161, 2.634, 6.71], [5.199, 0.071, 7.859], [8.218, 5.172, 5.925], [0.951, 0.298, 6.206], [2.693, 2.35, 6.038], [10.4, 7.28, 5.926], [2.547, 5.174, 7.469], [3.906, 0.121, 8.837], [10.39, 8.712, 9.902], [8.208, 7.57, 8.825], [5.4, 6.366, 7.392], [3.919, 6.022, 5.342], [6.625, 0.3, 8.566], [1.715, 1.569, 8.367], [3.584, 1.941, 10.593], [4.995, 1.237, 6.733], [9.597, 8.398, 8.556], [3.162, 4.442, 8.797], [3.12, 7.67, 7.27], [1.366, 6.71, 5.524], [6.896, 5.303, 11.465], [4.977, 6.107, 16.94], [1.947, 9.711, 24.654], [1.948, 6.213, 24.658], [2.803, 2.58, 16.307], [4.177, 4.255, 20.566], [1.945, 2.711, 24.655], [7.246, 9.682, 19.528], [1.531, 4.234, 18.384], [4.287, 0.987, 20.56], [3.001, 2.61, 20.484], [5.532, 2.721, 20.949], [5.721, 8.665, 15.328], [7.662, 1.986, 12.9], [4.352, 4.464, 22.645], [0.767, 8.68, 18.452], [9.601, 4.469, 22.644], [3.098, 7.962, 24.23], [3.167, 6.077, 19.962], [0.478, 9.736, 21.003], [9.605, 7.961, 22.645], [5.839, 10.068, 20.922], [3.094, 0.962, 24.227], [6.873, 0.964, 22.841], [6.016, 7.852, 17.073], [0.512, 9.711, 23.125], [5.762, 6.213, 23.129], [4.316, 7.767, 20.342], [10.47, 7.912, 20.148], [9.598, 0.968, 22.642], [1.627, 4.464, 22.84], [9.638, 9.715, 24.593], [9.636, 2.716, 24.594], [10.097, 6.36, 18.747], [9.64, 6.213, 24.6], [6.759, 9.849, 17.654], [6.01, 7.918, 19.298], [2.488, 9.714, 18.321], [0.13, 4.513, 19.746], [6.877, 4.464, 22.839], [0.402, 6.149, 21.041], [8.993, 3.913, 18.979], [4.02, 0.952, 18.546], [4.348, 0.963, 22.644], [7.199, 6.213, 24.658], [4.389, 9.714, 24.602], [10.205, 8.413, 15.736], [3.271, 5.889, 17.855], [8.344, 0.964, 24.226], [2.709, 10.074, 16.484], [4.389, 6.211, 24.598], [8.348, 7.962, 24.229], [1.632, 7.962, 22.839], [3.094, 4.461, 24.229], [7.196, 2.715, 24.656], [6.879, 7.962, 22.84], [5.758, 2.714, 23.128], [7.198, 9.712, 24.655], [10.373, 1.004, 20.323], [1.195, 1.05, 18.751], [5.76, 9.712, 23.13], [8.71, 0.609, 19.411], [8.587, 8.304, 19.988], [0.509, 2.714, 23.126], [0.319, 2.824, 20.962], [8.346, 4.464, 24.228], [1.623, 0.962, 22.838], [2.681, 2.555, 18.198], [0.511, 6.214, 23.129], [7.747, 6.978, 16.944], [10.442, 6.826, 16.787], [4.354, 7.969, 22.648], [4.386, 2.713, 24.597], [1.87, 6.256, 16.496], [4.184, 4.047, 18.539], [2.708, 8.152, 14.356], [7.745, 4.287, 16.525], [1.068, 3.811, 14.916], [9.74, 0.123, 16.7], [3.61, 7.958, 18.314], [3.322, 9.617, 20.363], [7.62, 5.897, 19.929], [5.419, 6.048, 21.059], [8.155, 7.995, 14.311], [4.943, 0.719, 15.936], [9.43, 2.408, 14.968], [6.146, 9.954, 11.566], [8.657, 0.002, 14.316]]}, "structure_after_r2SCAN": {"cell_angstrom": [10.5, 10.5, 30.0], "elements": "O Si O Si O O O Si Si Si Si O O O O O O O Si O O O O O O O O Si Si O O O Si Si Si Si O O O O O Si O Si Si O O Si O O O Si Si Si O O Si O O O O O O O O O O Si Si O O Si O O O O Hf O Hf O Hf O O O O O O O Hf O O O O Hf O Hf Hf Hf Hf Hf O O O O O O O O Hf Hf O O O O O O O O Hf Hf O O Hf O Hf O O Hf O Hf O Hf O O Hf O Hf O Hf Hf O Hf O O O O Cs Ba Ba Ba O O Ba O Ba Ba O Cs O", "tags": "111000110111011110001100110111010010110011110001111000000001000001000001122112111111121221121221221122221211112111222112122222222112112122121122111111111111111", "positions_angstrom": [[8.356, 5.584, 12.141], [3.478, 2.173, 12.188], [4.934, 1.96, 12.836], [8.991, 2.382, 6.445], [5.299, 9.043, 7.344], [9.316, 6.219, 5.359], [2.408, 1.109, 12.81], [9.033, 1.56, 13.638], [4.609, 7.704, 7.927], [2.105, 4.752, 11.43], [6.328, 2.854, 13.218], [1.564, 0.425, 10.516], [9.418, 9.768, 7.706], [10.328, 1.57, 12.513], [7.144, 5.276, 9.842], [2.974, 6.175, 11.427], [4.378, 5.159, 9.571], [3.86, 3.095, 8.232], [1.38, 1.75, 6.804], [6.755, 5.609, 5.351], [2.897, 3.701, 12.388], [4.474, 7.703, 9.564], [10.026, 8.776, 5.358], [5.055, 3.831, 6.092], [6.226, 3.198, 14.737], [6.197, 4.052, 12.089], [8.08, 2.36, 7.799], [4.376, 6.417, 10.587], [9.866, 5.776, 11.503], [0.042, 7.144, 11.974], [10.437, 7.407, 7.556], [8.724, 0.996, 10.164], [5.292, 5.45, 6.025], [2.692, 6.386, 6.376], [2.699, 1.025, 9.547], [8.342, 5.941, 8.985], [5.685, 6.484, 11.553], [9.683, 5.655, 9.879], [0.071, 2.704, 6.717], [8.96, 0.892, 5.74], [1.999, 4.237, 9.888], [1.01, 0.587, 12.059], [0.574, 4.76, 11.977], [10.027, 8.634, 11.495], [9.948, 10.167, 6.208], [8.339, 5.241, 7.544], [8.464, 3.611, 5.526], [7.934, 1.169, 8.892], [8.494, 8.685, 11.747], [0.575, 9.56, 12.35], [9.847, 5.69, 15.54], [4.161, 2.634, 6.71], [5.199, 0.071, 7.859], [8.218, 5.172, 5.925], [0.951, 0.298, 6.206], [2.693, 2.35, 6.038], [10.4, 7.28, 5.926], [2.547, 5.174, 7.469], [3.906, 0.121, 8.837], [10.41, 8.706, 9.884], [8.208, 7.57, 8.825], [5.4, 6.366, 7.392], [3.919, 6.022, 5.342], [6.625, 0.3, 8.566], [1.715, 1.569, 8.367], [3.572, 1.956, 10.573], [4.995, 1.237, 6.733], [9.597, 8.398, 8.556], [3.162, 4.442, 8.797], [3.12, 7.67, 7.27], [1.366, 6.71, 5.524], [6.882, 5.332, 11.449], [4.963, 6.152, 16.721], [2.214, 9.779, 24.508], [2.215, 6.282, 24.512], [2.792, 2.606, 16.255], [4.369, 4.312, 20.464], [2.212, 2.779, 24.508], [7.375, 9.73, 19.314], [1.643, 4.328, 18.311], [4.496, 1.053, 20.44], [3.194, 2.667, 20.391], [5.74, 2.789, 20.776], [5.702, 8.748, 15.154], [7.679, 2.068, 12.787], [4.619, 4.532, 22.499], [0.917, 8.639, 18.385], [9.869, 4.537, 22.497], [3.365, 8.03, 24.084], [3.337, 6.133, 19.876], [0.652, 9.794, 20.857], [9.872, 8.029, 22.499], [6.082, 10.189, 20.762], [3.361, 1.03, 24.081], [7.14, 1.032, 22.695], [5.908, 7.954, 16.94], [0.779, 9.78, 22.979], [6.03, 6.281, 22.983], [4.474, 7.804, 20.263], [10.538, 7.966, 20.108], [9.866, 1.036, 22.496], [1.894, 4.532, 22.694], [9.905, 9.784, 24.447], [9.903, 2.784, 24.448], [10.121, 6.411, 18.666], [9.907, 6.281, 24.454], [6.771, 9.942, 17.468], [6.095, 8.02, 19.135], [2.6, 9.756, 18.278], [0.216, 4.569, 19.659], [7.144, 4.533, 22.693], [0.631, 6.22, 20.896], [9.136, 3.909, 18.797], [4.122, 1.022, 18.426], [4.615, 1.031, 22.498], [7.466, 6.281, 24.511], [4.656, 9.782, 24.456], [10.267, 8.573, 15.754], [3.356, 5.93, 17.779], [8.611, 1.032, 24.08], [2.748, 10.087, 16.423], [4.656, 6.279, 24.452], [8.615, 8.03, 24.082], [1.899, 8.031, 22.692], [3.362, 4.529, 24.082], [7.463, 2.783, 24.509], [7.146, 8.03, 22.694], [6.026, 2.782, 22.982], [7.465, 9.78, 24.509], [10.46, 1.053, 20.255], [1.322, 1.082, 18.682], [6.027, 9.78, 22.983], [8.881, 0.614, 19.21], [8.653, 8.332, 19.879], [0.776, 2.782, 22.979], [0.507, 2.875, 20.807], [8.613, 4.532, 24.082], [1.89, 1.031, 22.692], [2.771, 2.612, 18.164], [0.778, 6.282, 22.983], [7.62, 7.043, 16.839], [10.617, 6.989, 16.787], [4.621, 8.037, 22.501], [4.653, 2.781, 24.451], [1.966, 6.319, 16.389], [4.294, 4.11, 18.417], [2.802, 8.226, 14.321], [7.855, 4.374, 16.363], [1.166, 4.019, 14.966], [10.036, 0.36, 16.593], [3.747, 8.0, 18.18], [3.522, 9.677, 20.26], [7.652, 5.959, 19.498], [5.624, 6.126, 20.912], [8.244, 8.079, 14.404], [4.985, 0.824, 15.91], [9.48, 2.58, 14.809], [6.137, 9.896, 11.808], [8.725, 0.119, 14.217]]}, "run_times": ["melt and quench of 2 cells with the learned potential PET-MAD, 64 runs (159 atoms): 1,975 to 6,452 s each on 4 vCPUs (AMD EPYC, Intel Xeon).", "r²SCAN relaxation, 127 runs (159 atoms): 155 to 1,009 s each on 16 vCPUs (AMD EPYC, Intel Xeon).", "HSE06 single point, 4 runs (159 atoms): 439 to 896 s each on 16 vCPUs (AMD EPYC, Intel Xeon).", "r²SCAN relaxation (159 atoms): 468 s on 16 vCPUs (AMD EPYC)."]}